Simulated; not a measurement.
{"formula": "NbV8W3", "space_group": "P3m1", "property": "relaxed structure and formation energy", "method": {"name": "r²SCAN", "program": "our DFT code", "known_error": "On alloys and other crystals with few anions or none in our tests, it missed measured formation enthalpies by 0.05 eV per atom and volumes by 1.5% on average. Its competing phases and elements may have used any of our builds. Put on one zero, their energies agreed within 0.13 meV per atom in nine of ten, but about one magnetic run in fifty ended in another state."}, "notes": ["A learned potential took the relaxation's first steps, and DFT finished it. No distortion of lower symmetry was looked for, except any that an order of spins or orbitals brings, so the crystal may be unstable against one.", "The values with spin–orbit coupling rest on a further run, with no atom moved. All the others leave it out.", "The hull is built from a list of measured and predicted phases of these elements, in the same method. Most of those were relaxed by a learned potential and then loosely by DFT, which in a few left the potential's cell as it was.", "In our tests the cohesive energies of 22 transition metals missed by 0.4 eV per atom on average, and a compound carries its elements' errors in proportion.", "The states at the Fermi level are averaged over about 0.1 eV.", "A label such as V1 counts that element's sites, in the structure's order.", "The formation energy is relative to bcc Nb, bcc V and bcc W.", "Our list of phases has no other structure of this formula, so none was compared."], "values": {"formation_energy_eV_per_atom": -0.045, "energy_above_hull_meV_per_atom": 25, "cohesive_energy_eV_per_atom": 5.69, "band_gap_eV": 0.0, "states_at_fermi_level_per_eV_per_atom": 0.54, "unenhanced_sommerfeld_coefficient_mJ_per_K2_per_mol_of_atoms": 1.28, "density_g_per_cm3": 10.16, "volume_Å3_per_atom": 14.33, "magnetic_order": "none", "formation_energy_with_spin_orbit_eV_per_atom": -0.037, "band_gap_with_spin_orbit_eV": 0.0, "states_at_fermi_level_with_spin_orbit_per_eV_per_atom": 0.55, "dimensions_of_bonding": 3, "is_polar": true, "nearest_neighbours_Å": {"V–V": 2.44, "V–W": 2.85, "Nb–V": 2.9}, "neighbours": {"Nb": "12 V (3 at 2.90, 3 at 2.91 and 6 at 2.92 Å) and 4 W (3 at 3.03 and 1 at 3.07 Å)", "V1": "6 V (3 at 2.50 and 3 at 2.51 Å), 3 Nb at 2.91 Å and 3 W at 2.91 Å [icosahedron]", "V2": "6 V at 2.47 Å and 6 W at 2.90 Å [icosahedron]", "V3": "6 V at 2.44 to 2.52 Å, 5 W (1 at 2.85, 2 at 2.90 and 2 at 2.91 Å) and 1 Nb at 2.90 Å [icosahedron]", "V4": "6 V at 2.44 to 2.52 Å, 4 W (1 at 2.86 and 3 at 2.91 Å) and 2 Nb at 2.92 Å [icosahedron]", "W1": "12 V (3 at 2.85, 3 at 2.90 and 6 at 2.91 Å), 3 W at 3.02 Å and 1 Nb at 3.07 Å", "W2": "12 V at 2.91 Å, 3 Nb at 3.03 Å and 1 W at 3.04 Å", "W3": "12 V (3 at 2.86 and 9 at 2.90 Å) and 4 W (3 at 3.02 and 1 at 3.04 Å)"}, "lowest_mixture_of_other_formulas": [{"formula": "V2W", "space_group": "P-3m1", "share_of_atoms": 0.5, "formation_energy_eV_per_atom": -0.06, "structure_is_from": "Alexandria"}, {"formula": "NbV4W", "space_group": "F-43m", "share_of_atoms": 0.5, "formation_energy_eV_per_atom": -0.08, "structure_is_from": "OQMD"}], "energy_above_that_mixture_meV_per_atom": 25}, "structure": {"cell": {"a": 4.959, "c": 8.074}, "sites": [["Nb", "1a", 0, 0, 0], ["V", "1b", "1/3", "2/3", 0.0613], ["V", "1b", "1/3", "2/3", 0.5605], ["V", "3d", 0.1641, 0.8359, 0.3139], ["V", "3d", 0.5027, 0.4973, 0.8082], ["W", "1a", 0, 0, 0.62], ["W", "1c", "2/3", "1/3", 0.1241], ["W", "1c", "2/3", "1/3", 0.5002]], "relaxed_in": "r²SCAN", "before_relaxation": {"source": "a calculated one from the Alexandria database", "space_group": "P3m1", "cell": {"a": 4.985, "c": 8.122}, "sites": [["Nb", "1a", 0, 0, 0], ["V", "1b", "1/3", "2/3", 0.0617], ["V", "1b", "1/3", "2/3", 0.5608], ["V", "3d", 0.1638, 0.8362, 0.314], ["V", "3d", 0.503, 0.497, 0.8086], ["W", "1a", 0, 0, 0.6202], ["W", "1c", "2/3", "1/3", 0.1245], ["W", "1c", "2/3", "1/3", 0.5005]]}}, "repeats": [{"of": "relaxation and ground state", "report": ["VASP relaxed NbV₈W₃ again in r²SCAN, from our DFT code's structure but with its own starting spins, with VASP's own PAW files and energies of the elements. Our DFT code's values are in brackets.", "It has space group P3m1, with a = 4.960 Å (4.959 Å), c = 8.064 Å (8.074 Å), and no atom shifted by more than 0.003 Å within the cell.", "Formation energy: −0.046 eV per atom (−0.045).", "Volume: 14.32 Å³ per atom (14.33).", "Gap: 0.00 eV (0.00)."], "run_times": {"this_calculation": ["The learned potential PET-OMat, finite-difference Hessian to precondition DFT's relaxation, 2 runs (12 atoms): 9 to 10 s each on 4 vCPUs (AMD EPYC)."]}}], "notes_on_the_results": {"notes": ["No lower state came from starting with parallel or opposed spins."]}, "run_times": {"relaxation_and_ground_state": ["The learned potential PET-OMat, first guess at the structure, which DFT may not use (12 atoms): 9 s on 4 vCPUs (AMD EPYC).", "Our DFT code, r²SCAN single point, 15 runs (12 atoms): from 15 s (75 k-points, spin-polarised) to 37 s (600 k-points) on 4 vCPUs (AMD EPYC), summing to 7.8 min.", "Our DFT code, r²SCAN single point, 6 runs (spin-polarised, light settings): from 23 s to 56 s (both of those: 24 atoms, 144 k-points) on 16 vCPUs (AMD EPYC), summing to 3.6 min.", "Our DFT code, r²SCAN relaxation (12 atoms, 288 k-points, 5 steps): 13 s on 16 vCPUs (AMD EPYC).", "Our DFT code, r²SCAN single point with band energies (12 atoms, 320 k-points, bands at 173 k-points): 18 s on 16 vCPUs (AMD EPYC).", "Our DFT code, r²SCAN single point with density of states (12 atoms, 144 k-points, 1,152-point k-mesh for the density of states): 13 s on 16 vCPUs (AMD EPYC).", "Our DFT code, r²SCAN+SOC single point with density of states (12 atoms, 144 k-points, 1,152-point k-mesh for the density of states): 49 s on 16 vCPUs (AMD EPYC).", "Together these used 1.9 vCPU-hours."]}}